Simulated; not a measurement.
{"formula": "Hg2GeSe4", "space_group": "I-4", "property": "second-order optical susceptibility", "method": {"name": "r²SCAN perturbation theory to third order, for the electrons at low frequency with the ions held, on the structure from r²SCAN+rVV10", "program": "The DFT code, with our own scripts for the figures over directions", "known_error": "In our tests on CdTe, ZnGeP₂, GaAs and ZnO, whose gaps in r²SCAN are under 1.5 eV, the largest entries were 1.2, 1.2, 1.35 and 3.2 times those measured with infrared light (ZnO's by Zu et al., arXiv:2304.14532), and a smaller entry was far rougher."}, "notes": ["The response has local fields but no excitons, and keeps r²SCAN's own gap, which is about 0.8 eV on its k-mesh, though a mesh can miss the band edges.", "d is half of χ⁽²⁾, in Voigt's notation with x, y and z along a, b and c. Symmetry, and Kleinman's at low frequency, gives the entries that aren't listed, and all change sign in the inverted crystal.", "A powder's d is Kurtz and Perry's root mean square over orientations, which ignores phase matching. The largest d is a size, without its sign.", "The tests that give the known error had no compound of Hg.", "The values leave out spin–orbit coupling.", "The remaining notes are on the crystal's structure and ground state.", "Without spin–orbit coupling, a narrow gap in r²SCAN+rVV10 of a compound of Sb, Te, Hg or Tl can be too wide as well as too narrow.", "With spin–orbit coupling a gap in r²SCAN+rVV10 is usually too narrow, so it needn't be nearer the real one than the gap without."], "structure": {"cell": {"a": 5.723, "c": 11.285}, "sites": [["Hg", "2a", 0, 0, 0], ["Hg", "2c", 0, 0.5, 0.25], ["Ge", "2b", 0, 0, 0.5], ["Se", "8g", 0.1909, 0.2611, 0.632]], "relaxed_in": "r²SCAN+rVV10", "starting_structure": "a measured one from the Crystallography Open Database"}, "values": {"powder_d_pm_per_V": 106, "largest_d_with_pump_and_harmonic_polarised_alike_pm_per_V": 145, "light_polarised_for_that_d": "at θ = 55° from z and φ = −36° from x", "d_pm_per_V": {"d14": 120, "d31": -38.6}, "refractive_indices_for_light_polarised": {"across c": 3.106, "along c": 2.993}, "miller_ratio_pm_per_V": 0.178}, "ground_state": {"method": "r²SCAN+rVV10", "program": "dft", "energy_above_hull_meV_per_atom": 0, "magnetic_order": "none"}, "notes_on_the_results": {"notes": ["Miller's ratio is the powder's d over the cube of the mean linear susceptibility. The run bounds its own numerical error at 0.02 pm/V in an entry of d.", "The remaining notes are on the crystal's structure and ground state.", "An estimate puts this formula's other structure higher. It rests on a stored DFT result in the DFT code's r²SCAN, shifted by a fit to the scale of the DFT code's r²SCAN+rVV10. Only the shift depends on a structure that a learned potential relaxed."]}, "run_times": {"this_property": ["r²SCAN DFPT Raman tensors and χ⁽²⁾ with their ground state (7 atoms, 4×4×4 k-mesh, 9×9×9 k-mesh for the density and further k-points of its own for the field's response): 11 min on 16 vCPUs (AMD EPYC)."]}}